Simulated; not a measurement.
{"title": "On amorphous SiO₂ with 4.1 F per nm², SiCl₄ hands one Cl to one Si atom, and leaves with one of the surface's halogen atoms", "sort": "barrier of a ligand exchange", "process": "A model of a step in thermal atomic layer etching. Materials and reagents are varied systematically, so this pair needn't be a known or workable etch.", "equation": "F* + SiCl₄ → Cl* + SiFCl₃", "notation": "A star marks what is bound to the surface. Each gas is the one written molecule, though some would condense or form dimers, as those of Al and Ga do strongly.", "surface": "amorphous SiO₂ with 4.1 F per nm². The reacting atom is one of the top Si atoms, chosen for its bonds to F. It starts with 3 O and 1 F as neighbours, of which 1 F is terminal. Only paths that hand the ligand to that atom were searched.", "series": [{"series": "On fluorides and fluorinated surfaces, SiCl₄ hands one Cl to a metal atom, and leaves with one of the surface's halogen atoms", "what_changes": "the surface", "here": "amorphous SiO₂ with 4.1 F per nm²"}, {"series": "On amorphous SiO₂ with 4.1 F per nm², a reagent hands one Cl to one Si atom, and leaves with one of the surface's halogen atoms", "what_changes": "the reagent", "here": "SiCl₄"}, {"series": "On amorphous SiO₂ with 4.1 F per nm², MCl₄ hands one Cl to one Si atom, and leaves with one of the surface's halogen atoms", "what_changes": "the central atom M", "here": "Si"}, {"series": "On amorphous SiO₂ with 4.1 F per nm², a compound of Si hands one Cl to one Si atom, and leaves with one of the surface's halogen atoms", "what_changes": "the ligands that stay", "here": "SiCl₄"}, {"series": "On amorphous SiO₂ with 4.1 F per nm², SiL₄ hands one L to one Si atom, and leaves with one of the surface's halogen atoms", "what_changes": "the ligand L", "here": "Cl"}], "method": {"slab": "The slab was cut from a glass that the learned potential PET-MAD-S 1.6 quenched from the melt, and that r²SCAN+rVV10 relaxed to zero stress. Its lower part is held, and the cut bonds there are capped with H or OH. That potential chose which silanols to condense, and annealed the top, and r²SCAN+rVV10 then chose among several forms. F took the place of every silanol's OH, and one Si bears two. A search with that potential then led to a lower form of its top, which DFT confirmed and relaxed. For this record DFT relaxed all but the 43 held atoms of the slab's 95 (Si₂₉H₆O₅₄F₆), in a periodic cell of 12.05 by 12.04 Å at 91° (1.45 nm²) that is 27.5 Å high.", "dft": "Plane-wave PAW DFT, with a cutoff of 570 eV (around which the plane waves fade out), the Γ point alone, Gaussian smearing of 0.02 eV and a dipole correction. Each gas is one molecule in a box, at the same cutoff. Structures were converged on r²SCAN+rVV10's own forces, to 0.03 eV/Å unless a doubt says otherwise, by our optimiser, in which a learned potential only chooses the next point. Each energy is then a single point with a search for lower electronic states, magnetic ones included. The values in HSE06-D3(BJ), rev-vdW-DF2, RPBE and ωB97M-V are such single points on r²SCAN+rVV10's structures, and not those methods' own minima or saddles. RPBE has no dispersion term, so can put a state that dispersion binds, as it does a large adsorbed molecule, far too high.", "search": "Paths were searched with the potential PET-MAD (PET-MAD-S 1.6, learned from r²SCAN without spin), with D3(BJ) added. From 4 choices of reacting atoms it relaxed 224 poses with the bonds half made, tried to climb from 32 of them to saddles, and drove the bonds from 20 other starts, and found 41 paths, repeats included. 5 of the lowest paths were then tried in DFT. The record gives one that runs downhill from the gas if there is one, and otherwise the lowest, preferring those without side reactions. Each saddle has a negative curvature in DFT, and was followed down on both sides. A lower path, or another reaction altogether, may exist. Any barrier between the gas and the path's start wasn't searched for in DFT. Where a path's products lie above its saddle, it was ranked mostly by their energy in the potential. The potential also searched for deeper bound states, from about 30 starts in which the ligand had already passed. By the potential, none was deep enough for its rise to the products to exceed the path's largest.", "clusters": "A value “on a cluster” is the slab's in ωB97M-V, plus the named method's less ωB97M-V's on H3Cl4FO3Si2, which is cut from each structure around the reacting atoms, with H on its 3 cut bonds. A gas is its own cluster. Those runs are the DFT code's, all-electron and scalar-relativistic, with the functionals in x2c-TZVPPall with added diffuse functions, and with no counterpoise correction. CCSD(T) is on restricted Hartree–Fock orbitals, with a frozen core and frozen natural orbitals, in x2c-TZVPPall, and MP2 adds the step to x2c-QZVPPall with diffuse functions, without extrapolating. Whatever the cluster leaves out, such as most of a molecule's binding by dispersion, stays the hybrid's. As a test of the cut, the change from r²SCAN+rVV10 to ωB97M-V in the barrier differs by 0.01 eV between cluster and slab, or 1% of that value.", "zero_point_terms": "They are harmonic, from the vibrations of 10 atoms at and around the reacting bonds, with all the others held.", "warnings": "The optimiser's points go through the program's interface for dynamics, which can warn of a trajectory's energy whenever the search jumps to an unrelated structure. A real change of electronic state at a given structure shows against its single point, and is then listed as a doubt."}, "known_errors": ["This sort missed our check against the temperatures at which chlorosilanes begin to exchange Cl for F on fluoride powders, which tests only an order. Over 14 cases, the path's highest point over the free reagent in r²SCAN+rVV10 put 16 of 22 like pairs (73%) in the measured order, where the mark was 75% and chance gives 50%. No other reagent or sort of surface was tested. Si(CH₃)₄, which doesn't react, lay above SiCl₄ on 5 of the 5 fluorides that have both values, where the mark was 5 of 6. No single step's measured barrier was found.", "A search with twice the effort and another seed led DFT to a highest saddle or a product over 0.1 eV lower in 8 of 28 repeated cases (by up to 1.19 eV), and to another sort of outcome in 3. On bare oxides alone, it found a lower one in 4 of 7. A finer k-mesh changed 14 cases' energies by 0.003 eV on average (0.4% of their mean size), and by at most 0.01.", "Molecules and crystals passed our check of the changes between like cases, against measured or tabulated enthalpies, which include the vibrations that these energies lack. r²SCAN+rVV10's mean errors, with their shares of the enthalpies' mean size, were 0.17 eV (5%) for 19 sublimations of halides, 0.10 eV (9%) for 13 gaseous dimers and adducts, 0.31 eV (33%) for 9 gas reactions that each exchange two to four F for Cl (half of it from InF₃ alone) and 0.33 eV (35%) for 4 reactions that form gaseous acetylacetonates. In the first two groups its values mostly lie above the enthalpies. On r²SCAN+rVV10's structures the four shares were 4, 8, 50 and 52% in HSE06-D3(BJ); 11, 10, 39 and 46% in rev-vdW-DF2; 43, 42, 41 and 53% in RPBE; 4, 5, 35 and 24% in ωB97M-V.", "Energies are electronic ones, extrapolated to no smearing, with no zero-point, thermal or entropy terms and no spin–orbit coupling. They hold for this slab and coverage, and the slab's size wasn't varied for this case."], "reacting_bonds": {"site_and_mechanism": "Si goes to a terminal F of the same Si atom", "bonds_to_form": ["Cl99–Si75", "Si96–F90"], "bonds_to_break": ["Si96–Cl99"], "bonds_free_to_break_or_stay": ["F90–Si75"]}, "outcome": "One saddle was found on the path.", "values": [{"quantity": "barrier", "definition": "The energy of the saddle less that of the adsorbed complex. The path itself starts 0.13 eV above the latter, and no barrier between those two was calculated.", "eV": {"r²SCAN+rVV10": 2.13, "CCSD(T) on a cluster": 2.36, "HSE06-D3(BJ)": 2.22, "rev-vdW-DF2": 2.05, "RPBE": 2.03, "ωB97M-V": 2.18}, "agreement": "The slab's 4 methods with dispersion span 0.17 eV, or 8% of r²SCAN+rVV10's value.", "zero_point_term_to_add_eV": {"r²SCAN+rVV10": -0.02}}, {"quantity": "saddle's energy from the gas", "definition": "The energy of the saddle less that of the reactants apart. It's negative where the saddle lies below the gas's level.", "eV": {"r²SCAN+rVV10": 1.6, "CCSD(T) on a cluster": 1.81, "HSE06-D3(BJ)": 1.57, "rev-vdW-DF2": 1.6, "RPBE": 2.43, "ωB97M-V": 1.61}, "agreement": "The slab's 4 methods with dispersion agree on the sign, and span 0.04 eV, or 3% of r²SCAN+rVV10's value. RPBE, without dispersion, has the same sign as r²SCAN+rVV10.", "zero_point_term_to_add_eV": {"r²SCAN+rVV10": 0.0}}, {"quantity": "reverse barrier", "definition": "The energy of the saddle less that of the path's end.", "eV": {"r²SCAN+rVV10": 1.74, "CCSD(T) on a cluster": 1.98, "HSE06-D3(BJ)": 1.73, "rev-vdW-DF2": 1.51, "RPBE": 0.72, "ωB97M-V": 1.83}, "agreement": "The slab's 4 methods with dispersion span 0.32 eV, or 18% of r²SCAN+rVV10's value.", "zero_point_term_to_add_eV": {"r²SCAN+rVV10": -0.03}}, {"quantity": "largest rise", "definition": "Each method's own largest rise from one state to a later one, between the reactants and the products, among the states that it calculated. In r²SCAN+rVV10 it's from the adsorbed complex to the saddle.", "eV": {"r²SCAN+rVV10": 2.13, "CCSD(T) on a cluster": 2.36, "HSE06-D3(BJ)": 2.22, "rev-vdW-DF2": 2.05, "RPBE": 2.43, "ωB97M-V": 2.18}, "agreement": "The slab's 4 methods with dispersion span 0.17 eV, or 8% of r²SCAN+rVV10's value.", "zero_point_term_to_add_eV": {"r²SCAN+rVV10": -0.02}}, {"quantity": "adsorption energy", "definition": "The energy of the adsorbed complex less that of the reactants apart. It's negative where the gas binds, before it reacts. Only places near the reacting sites were searched.", "eV": {"r²SCAN+rVV10": -0.53, "CCSD(T) on a cluster": -0.55, "HSE06-D3(BJ)": -0.66, "rev-vdW-DF2": -0.45, "RPBE": 0.4, "ωB97M-V": -0.57}, "agreement": "The slab's 4 methods with dispersion agree on the sign, and span 0.21 eV, or 40% of r²SCAN+rVV10's value. RPBE, without dispersion, has the opposite sign to r²SCAN+rVV10.", "zero_point_term_to_add_eV": {"r²SCAN+rVV10": 0.02}}, {"quantity": "reaction energy", "definition": "The energy of the products apart less that of the reactants apart. It's negative where the step releases energy. The surface after was relaxed from this path's end, and may not be in its lowest form.", "eV": {"r²SCAN+rVV10": 0.03, "CCSD(T) on a cluster": 0.05, "HSE06-D3(BJ)": 0.03, "rev-vdW-DF2": 0.04, "RPBE": 0.06, "ωB97M-V": 0.02}, "agreement": "The slab's 4 methods with dispersion agree on the sign, and span 0.02 eV.", "zero_point_term_to_add_eV": {"r²SCAN+rVV10": 0.0}}, {"quantity": "reaction energy before anything leaves", "definition": "The energy of the path's end less that of the reactants apart.", "eV": {"r²SCAN+rVV10": -0.13, "CCSD(T) on a cluster": -0.17, "HSE06-D3(BJ)": -0.17, "rev-vdW-DF2": 0.09, "RPBE": 1.71, "ωB97M-V": -0.22}, "agreement": "The slab's 4 methods with dispersion disagree on the sign, and span 0.31 eV, at least twice the size of r²SCAN+rVV10's value. RPBE, without dispersion, has the opposite sign to r²SCAN+rVV10.", "zero_point_term_to_add_eV": {"r²SCAN+rVV10": 0.03}}, {"quantity": "desorption energy of what leaves", "definition": "The energy of the products apart less that of the path's end. It includes the surface's relaxation afterwards, and no barrier to it was searched for.", "eV": {"r²SCAN+rVV10": 0.16, "CCSD(T) on a cluster": 0.21, "HSE06-D3(BJ)": 0.2, "rev-vdW-DF2": -0.05, "RPBE": -1.65, "ωB97M-V": 0.24}, "agreement": "The slab's 4 methods with dispersion disagree on the sign, and span 0.29 eV, or 181% of r²SCAN+rVV10's value. RPBE, without dispersion, has the opposite sign to r²SCAN+rVV10.", "zero_point_term_to_add_eV": {"r²SCAN+rVV10": -0.03}}], "rate_constants": {"about": "log₁₀ of rates in s⁻¹ over one saddle at one site, by harmonic transition-state theory. Each takes its method's energies, and r²SCAN+rVV10's quantum vibrations of the atoms that the zero-point terms cover, with those under 50 cm⁻¹ raised to that. The spread is that of the methods with dispersion. It isn't the whole error, since tunnelling, other paths, anharmonic motion and the other atoms' entropy are left out. None is given where a barrier is too low for the theory, or from a molecule that the method binds by under 3kT. They haven't been checked against measurements, and aren't rates of growth or etching.", "tables": [{"of": "From the gas over the saddle. It's for a free site and an ideal gas at 1 Torr, and holds while adsorbed molecules mostly desorb again. None is given where they would mostly fill the site.", "rates": [{"celsius": 150, "log10_per_second": {"r²SCAN+rVV10": -18.8, "CCSD(T) on a cluster": -21.2, "HSE06-D3(BJ)": -18.4, "rev-vdW-DF2": -18.8, "RPBE": -28.6, "ωB97M-V": -18.8}, "spread_in_decades": 2.8}, {"celsius": 250, "log10_per_second": {"r²SCAN+rVV10": -15.0, "CCSD(T) on a cluster": -17.0, "HSE06-D3(BJ)": -14.7, "rev-vdW-DF2": -15.0, "RPBE": -23.0, "ωB97M-V": -15.0}, "spread_in_decades": 2.3}, {"celsius": 350, "log10_per_second": {"r²SCAN+rVV10": -12.4, "CCSD(T) on a cluster": -14.1, "HSE06-D3(BJ)": -12.1, "rev-vdW-DF2": -12.4, "RPBE": -19.1, "ωB97M-V": -12.4}, "spread_in_decades": 2.0}]}, {"of": "From the adsorbed complex over the saddle. The molecule can desorb instead, so this doesn't rank gases by how readily they react.", "rates": [{"celsius": 150, "log10_per_second": {"r²SCAN+rVV10": -13.4, "CCSD(T) on a cluster": -16.1, "HSE06-D3(BJ)": -14.5, "rev-vdW-DF2": -12.4, "RPBE": null, "ωB97M-V": -13.9}, "spread_in_decades": 3.7}, {"celsius": 250, "log10_per_second": {"r²SCAN+rVV10": -8.6, "CCSD(T) on a cluster": -10.8, "HSE06-D3(BJ)": -9.4, "rev-vdW-DF2": -7.8, "RPBE": null, "ωB97M-V": -9.0}, "spread_in_decades": 3.0}, {"celsius": 350, "log10_per_second": {"r²SCAN+rVV10": -5.3, "CCSD(T) on a cluster": -7.1, "HSE06-D3(BJ)": -6.0, "rev-vdW-DF2": -4.6, "RPBE": null, "ωB97M-V": -5.7}, "spread_in_decades": 2.5}]}, {"of": "Backwards from the path's end over the saddle. The molecule can desorb instead, so this doesn't rank gases by how readily they react.", "rates": [{"celsius": 150, "log10_per_second": {"r²SCAN+rVV10": -7.9, "CCSD(T) on a cluster": -10.8, "HSE06-D3(BJ)": -7.9, "rev-vdW-DF2": null, "RPBE": null, "ωB97M-V": -9.0}}, {"celsius": 250, "log10_per_second": {"r²SCAN+rVV10": null, "CCSD(T) on a cluster": -6.3, "HSE06-D3(BJ)": -4.0, "rev-vdW-DF2": null, "RPBE": null, "ωB97M-V": -4.8}}, {"celsius": 350, "log10_per_second": {"r²SCAN+rVV10": null, "CCSD(T) on a cluster": -3.3, "HSE06-D3(BJ)": -1.3, "rev-vdW-DF2": null, "RPBE": null, "ωB97M-V": -2.1}}]}]}, "states": {"about": "All of these are r²SCAN+rVV10's, unless a key names another method. An atom's number is its place in the cell, and a bonded neighbour is any atom within about 1.3 times the sum of the covalent radii, which at a saddle can be a mere contact. Energies count from the surface before the step, with any arriving gas far away. An imaginary wavenumber is from DFT's curvature along a direction that the optimiser's model gave, so its size is a lower limit. A slab's gap and edges are those of the whole thin slab at its k-points, surface states and underside included, so they aren't the material's own. Where a molecule has no bound empty level, its LUMO is a state of its box. The dipole is the whole cell's, and is positive where its positive end is on top.", "in_order": [{"state": "the surface before the step", "is": "a minimum", "lengths_Å": {"F90–Si75": 1.56}, "bonded_neighbours_Å": {"Si75": "F90 1.56, O89 1.61, O80 1.61, O73 1.61", "F90": "Si75 1.56"}, "bader_charges_e": {"Si75": 3.37, "F90": -0.85}, "gap_eV": {"r²SCAN+rVV10": 6.57, "HSE06-D3(BJ)": 7.71}, "band_edges_from_the_vacuum_eV": {"r²SCAN+rVV10": {"highest_filled": -9.01, "lowest_empty": -2.44}, "HSE06-D3(BJ)": {"highest_filled": -9.99, "lowest_empty": -2.28}}, "dipole_e_Å": -1.03}, {"state": "the arriving gas", "is": "a molecule of SiCl₄", "lengths_Å": {"Si96–Cl99": 2.02}, "bonded_neighbours_Å": {"Si96": "Cl100 2.02, Cl97 2.02, Cl98 2.02, Cl99 2.02", "Cl99": "Si96 2.02"}, "bader_charges_e": {"Si96": 3.03, "Cl99": -0.76}, "homo_lumo_gap_eV": {"r²SCAN+rVV10": 7.08, "HSE06-D3(BJ)": 7.89}}, {"state": "the adsorbed complex", "is": "a minimum off the path, the lowest that was found with the gas whole, which may lie at another site", "energy_eV": -0.53, "lengths_Å": {"Si96–Cl99": 2.03, "Cl98–Si69": 3.62, "Cl97–F93": 3.16}, "bonded_neighbours_Å": {"Si69": "O77 1.61, O61 1.62, O76 1.62, O58 1.63", "F93": "Si72 1.57", "Si96": "Cl100 2.01, Cl97 2.02, Cl98 2.03, Cl99 2.03", "Cl97": "Si96 2.02", "Cl98": "Si96 2.03", "Cl99": "Si96 2.03"}, "bader_charges_e": {"Si69": 3.37, "F93": -0.86, "Si96": 3.03, "Cl97": -0.75, "Cl98": -0.76, "Cl99": -0.75, "sum over the atoms from the gas": 0.03}, "gap_eV": {"r²SCAN+rVV10": 6.28, "HSE06-D3(BJ)": 7.12}, "dipole_e_Å": -0.94}, {"state": "the path's start", "is": "a minimum", "energy_eV": -0.39, "lengths_Å": {"Cl99–Si75": 3.94, "Si96–F90": 3.91, "Si96–Cl99": 2.02, "F90–Si75": 1.57}}, {"state": "the saddle", "is": "a saddle", "energy_eV": 1.6, "lengths_Å": {"Cl99–Si75": 2.28, "Si96–F90": 1.96, "Si96–Cl99": 2.22, "F90–Si75": 1.82}, "angles_deg": {"Si96–Cl99–Si75": 92, "F90–Si75–Cl99": 74, "Cl99–Si96–F90": 73, "Si75–F90–Si96": 118}, "imaginary_wavenumber_per_cm": 104, "bonded_neighbours_Å": {"Si75": "O89 1.61, O73 1.62, O80 1.65, F90 1.82, Cl99 2.28", "F90": "Si75 1.82, Si96 1.96", "Si96": "F90 1.96, Cl100 2.02, Cl98 2.03, Cl97 2.07, Cl99 2.22", "Cl99": "Si96 2.22, Si75 2.28"}, "bader_charges_e": {"Si75": 3.32, "F90": -0.89, "Si96": 3.03, "Cl99": -0.73}, "gap_eV": {"r²SCAN+rVV10": 5.57, "HSE06-D3(BJ)": 6.5}, "dipole_e_Å": -0.81}, {"state": "the path's end", "is": "a minimum", "energy_eV": -0.13, "lengths_Å": {"Cl99–Si75": 2.02, "Si96–F90": 1.58, "Si96–Cl99": 3.83, "F90–Si75": 2.81}, "bonded_neighbours_Å": {"Si75": "O80 1.62, O73 1.62, O89 1.62, Cl99 2.02", "F90": "Si96 1.58", "Si96": "F90 1.58, Cl100 2.00, Cl97 2.00, Cl98 2.01", "Cl99": "Si75 2.02"}, "bader_charges_e": {"Si75": 3.3, "F90": -0.88, "Si96": 3.13, "Cl99": -0.77}, "gap_eV": {"r²SCAN+rVV10": 6.44, "HSE06-D3(BJ)": 7.3}, "dipole_e_Å": -0.9}, {"state": "the surface after the step", "is": "a minimum", "lengths_Å": {"Cl99–Si75": 2.01}, "bonded_neighbours_Å": {"Si75": "O89 1.61, O80 1.62, O73 1.62, Cl99 2.01", "Cl99": "Si75 2.01"}, "bader_charges_e": {"Si75": 3.3, "Cl99": -0.77}, "gap_eV": {"r²SCAN+rVV10": 6.57, "HSE06-D3(BJ)": 7.49}, "band_edges_from_the_vacuum_eV": {"r²SCAN+rVV10": {"highest_filled": -8.93, "lowest_empty": -2.36}, "HSE06-D3(BJ)": {"highest_filled": -9.68, "lowest_empty": -2.19}}, "dipole_e_Å": -0.96}, {"state": "the leaving gas", "is": "a molecule of SiCl₃F", "lengths_Å": {"Si96–F90": 1.57}, "bonded_neighbours_Å": {"F90": "Si96 1.57", "Si96": "F90 1.57, Cl100 2.01, Cl98 2.01, Cl97 2.01"}, "bader_charges_e": {"F90": -0.86, "Si96": 3.14}, "homo_lumo_gap_eV": {"r²SCAN+rVV10": 7.46, "HSE06-D3(BJ)": 8.19}}]}, "structures": {"about": "Positions in Å of the reacting groups and the atoms that hold them, with the vacuum along +z. The minima and saddles are r²SCAN+rVV10's. The slab is periodic in its plane, so two bonded atoms may be printed a cell apart.", "the path's start": "O73 2.70 8.68 15.07; Si75 1.74 7.45 15.52; O80 0.30 8.02 15.96; O89 1.56 6.38 14.33; F90 2.39 6.73 16.74; Si96 1.53 2.94 17.18; Cl97 1.00 1.34 18.29; Cl98 1.85 2.36 15.26; Cl99 0.05 4.31 17.20; Cl100 3.24 3.73 17.90", "the saddle": "O73 2.77 8.65 15.18; Si75 1.88 7.33 15.48; O80 0.47 8.04 15.96; O89 1.35 6.41 14.27; F90 3.40 6.35 15.54; Si96 3.56 4.94 16.89; Cl97 3.26 3.72 18.53; Cl98 3.29 3.63 15.37; Cl99 1.83 6.22 17.47; Cl100 5.41 5.66 17.25", "the path's end": "O73 2.61 8.70 15.04; Si75 1.61 7.52 15.54; O80 0.20 8.17 15.99; O89 1.30 6.46 14.35; F90 3.93 6.27 14.54; Si96 4.74 4.93 14.71; Cl97 3.87 3.72 16.05; Cl98 4.59 4.09 12.88; Cl99 2.36 6.63 17.18; Cl100 6.58 5.49 15.26"}, "notes_on_the_results": {"doubts": ["This is one patch of 1.5 nm² of one glass, whose sites differ from each other and from other patches'. It has strained small rings, and hollows about 5 Å deep. Its highest filled level lies at its back."]}, "run_times": ["search for a molecule's low forms with the learned potential OrbMol-v2, 2 runs (5 atoms): 13 to 18 s each on 8 vCPUs (AMD EPYC).", "search for the step's paths with the learned potential PET-MAD and D3(BJ) (100 atoms): 1,633 s on 16 vCPUs (AMD EPYC).", "r²SCAN+rVV10 relaxation, with the learned potential PET-MAD choosing the steps, 8 runs (95 to 100 atoms): 51 to 92 s each on 16 vCPUs (AMD EPYC, Intel Xeon).", "r²SCAN+rVV10 single point, with a search for lower electronic states, 11 runs (95 to 100 atoms): 45 to 254 s each on 16 vCPUs (AMD EPYC, Intel Xeon).", "r²SCAN+rVV10 relaxation of a molecule in the DFT code, with the learned potential PET-MAD choosing the steps, 3 runs (5 atoms): 16 to 22 s each on 8 vCPUs (AMD EPYC).", "r²SCAN+rVV10 single point of a molecule in the DFT code, with a search for lower electronic states, 5 runs (5 atoms): 22 to 35 s each on 8 vCPUs (AMD EPYC).", "r²SCAN+rVV10 search for saddles and their ends in the DFT code, with the learned potential PET-MAD choosing the steps (100 atoms): 1,946 s on 16 vCPUs (Intel Xeon).", "rev-vdW-DF2 single point of a molecule in the DFT code, with a search for lower electronic states, 4 runs (5 atoms): 15 to 26 s each on 8 vCPUs (AMD EPYC).", "RPBE single point of a molecule in the DFT code, with a search for lower electronic states, 4 runs (5 atoms): 8 to 12 s each on 8 vCPUs (AMD EPYC).", "HSE06-D3(BJ) single point of a molecule in the DFT code, with a search for lower electronic states, 4 runs (5 atoms): 16 to 28 s each on 8 vCPUs (AMD EPYC).", "ωB97M-V single point of a molecule in the DFT code, with a search for lower electronic states, 4 runs (5 atoms): 55 to 99 s each on 8 vCPUs (AMD EPYC).", "rev-vdW-DF2 single point, with a search for lower electronic states, 3 runs (95 atoms): 32 to 65 s each on 16 vCPUs (AMD EPYC).", "RPBE single point, with a search for lower electronic states, 3 runs (95 atoms): 28 to 64 s each on 16 vCPUs (AMD EPYC, Intel Xeon).", "HSE06-D3(BJ) single point, with a search for lower electronic states, 2 runs (95 atoms): 13 s each on one H200.", "ωB97M-V single point, with a search for lower electronic states, 2 runs (95 atoms): 22 to 24 s each on one H200.", "rev-vdW-DF2 single points on 4 structures in the DFT code, with a search for lower electronic states (100 atoms): 324 s on 16 vCPUs (Intel Xeon).", "RPBE single points on 4 structures in the DFT code, with a search for lower electronic states (100 atoms): 144 s on 16 vCPUs (AMD EPYC).", "HSE06-D3(BJ) single points on 4 structures in the DFT code, with a search for lower electronic states (100 atoms): 868 s on 16 vCPUs (AMD EPYC).", "ωB97M-V single points on 4 structures in the DFT code, with a search for lower electronic states (100 atoms): 4,222 s on 16 vCPUs (Intel Xeon).", "r²SCAN+rVV10 force constants by finite differences in the DFT code, 5 runs (95 to 100 atoms): 213 to 1,219 s each on 16 vCPUs (AMD EPYC, Intel Xeon).", "r²SCAN+rVV10 force constants by finite differences in the DFT code, 2 runs (5 atoms): 74 to 89 s each on 8 vCPUs (AMD EPYC).", "search for bound states with the learned potential PET-MAD and D3(BJ) (100 atoms): 266 s on 16 vCPUs (AMD EPYC).", "search for low forms with the learned potential PET-MAD and D3(BJ) (95 atoms): 920 s on 16 vCPUs (Intel Xeon).", "HSE06-D3(BJ) single point, with a search for lower electronic states (95 atoms): 477 s on 16 vCPUs (Intel Xeon).", "ωB97M-V single point, with a search for lower electronic states (95 atoms): 462 s on 16 vCPUs (AMD EPYC).", "r²SCAN+rVV10 relaxation of a molecule in the DFT code, with the learned potential OrbMol-v2 choosing the steps, 2 runs (5 atoms): 16 to 17 s each on 16 vCPUs (AMD EPYC).", "single points of a molecule or a capped cluster in HSE06-D3(BJ), ωB97M-V, r²SCAN+rVV10, in a triple-zeta basis, in the DFT code, 7 runs (5 to 13 atoms): 5 to 23 s each on 8 vCPUs (AMD EPYC, AMD EPYC 9755, Intel Xeon).", "CCSD(T) of a molecule or a capped cluster in a triple-zeta basis, with MP2 in a quadruple-zeta one, in the DFT code, 4 runs (5 to 8 atoms): 15 to 23 s each on 8 vCPUs (AMD EPYC, Intel Xeon).", "CCSD(T) of a molecule or a capped cluster in a triple-zeta basis, with MP2 in a quadruple-zeta one, in the DFT code, 3 runs (13 atoms): 28 to 43 s each on 32 vCPUs (AMD EPYC)."]}